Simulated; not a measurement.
{"formula": "BaCu4Se4", "space_group": "I4/m", "property": "Bader charges", "method": {"name": "r²SCAN, with Bader's analysis of the density", "program": "our DFT code", "known_error": "In our tests on over 100 crystals, our DFT code's and VASP's mean charges of an element differed by 0.01 e in the median, and by about 0.3 e at most, in perchlorates, where our DFT code's match a calculation with all the electrons."}, "notes": ["A Bader charge is not an oxidation state: in a salt it's usually smaller, and in an alloy it also counts how the atoms share the space.", "Our own script averages the atoms' charges, and gives any maximum of the density on a bond between two like atoms of a non-metal or metalloid to those atoms.", "Electrons between the atoms, as in an electride, count as an atom's unless the density has a maximum there."], "structure": {"cell": {"a": 9.787, "c": 4.074}, "sites": [["Ba", "2a", 0, 0, 0], ["Cu", "8h", 0.0796, 0.3884, 0], ["Se", "8h", 0.2372, 0.5762, 0]], "relaxed_in": "r²SCAN", "starting_structure": "a calculated one from the Alexandria database"}, "values": {"mean_charges_e": {"Ba": 1.46, "Cu": 0.4, "Se": -0.77}, "mean_basin_volumes_Å3": {"Ba": 27.1, "Cu": 13.1, "Se": 28.9}}, "ground_state": {"method": "r²SCAN", "program": "our DFT code", "energy_above_hull_meV_per_atom": 99, "magnetic_order": "none"}, "run_times": {"this_property": ["Our DFT code, r²SCAN single point with Bader charges (9 atoms, 648 k-points): 14 s on 16 vCPUs (Intel Xeon)."]}}